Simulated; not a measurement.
{"formula": "VCo3", "space_group": "P6_3/mmc", "property": "relaxed structure and ground state", "method": {"name": "r²SCAN+rVV10", "program": "dft", "in_general": "The crystal is relaxed with density functional theory in a plane-wave PAW code, using r²SCAN+rVV10, with spin. That is r²SCAN, a meta-GGA functional, with the nonlocal rVV10 term for dispersion forces. DFT starts from a learned potential's guess (PET-MAD or PET-OMat) where that lies near the starting structure, and from the starting structure too where the guess goes far. A few collinear magnetic orders are tried wherever a moment survives, and the relaxation keeps the starting symmetry unless such an order lowers it. All this is at 0 K, for perfectly ordered crystals, without zero-point energy, spin–orbit coupling or a Hubbard U.", "caveats": ["In our tests, without rVV10, r²SCAN made most magnetic metals' net moments too large, a few by over half. A weak moment can be several times too large, and even a large one may not be real.", "r²SCAN puts the magnetic metals Cr, Fe and Co too low in energy beside many of their compounds, so one that has been made can seem unstable, most of all where that element is among its competing phases. In our tests, the formation energies of CoSb, Co₂P, Zr₂Co, HfCo₂, FeGe, FeSi and Cr₃Si lay about 0.1 to 0.2 eV per atom above measured ones, but those of Pt's alloys with Cr or Fe (CrPt₃, FePt, FePt₃ and Fe₃Pt) lay about as far below."]}, "notes": ["r²SCAN puts the magnetic metals Cr, Fe and Co too low in energy beside many of their compounds, so one that has been made can seem unstable, most of all where that element is among its competing phases. In our tests, the formation energies of CoSb, Co₂P, Zr₂Co, HfCo₂, FeGe, FeSi and Cr₃Si lay about 0.1 to 0.2 eV per atom above measured ones, but those of Pt's alloys with Cr or Fe (CrPt₃, FePt, FePt₃ and Fe₃Pt) lay about as far below.", "In our tests, without rVV10, r²SCAN made most magnetic metals' net moments too large, a few by over half. A weak moment can be several times too large, and even a large one may not be real."], "structure": {"cell": {"a": 4.961, "c": 12.097}, "sites": [["V", "2b", 0, 0, 0.25], ["V", "4f", "1/3", "2/3", 0.0889], ["Co", "6h", 0.5041, 0.0082, 0.25], ["Co", "12k", 0.1665, 0.333, 0.5827]], "relaxed_in": "r²SCAN+rVV10", "starting_structure": "a calculated one from the Materials Project", "before_relaxation": {"space_group": "P6_3/mmc", "cell": {"a": 4.924, "c": 12.012}, "sites": [["V", "2b", 0, 0, 0.25], ["V", "4f", "1/3", "2/3", 0.089], ["Co", "6h", 0.5047, 0.0094, 0.25], ["Co", "12k", 0.1662, 0.3324, 0.5825]]}}, "values": {"volume_Å3_per_atom": 10.74, "density_g_per_cm3": 8.8, "formation_energy_eV_per_atom": -0.049, "cohesive_energy_eV_per_atom": 5.03, "band_gap_eV": 0.0, "magnetic_order": "ferrimagnetic", "net_spin_moment_μB_per_formula_unit": 1.88, "largest_atomic_spin_moment_μB": 1.18}, "notes_on_the_results": {"notes": ["Relaxed VCo₃: space group P6_3/mmc, 24 atoms in the primitive cell, 10.74 Å³ per atom, 8.80 g/cm³", "Neighbours: V1 has 12 Co at 2.48 Å [anticuboctahedron]. V2 has 12 Co (3 at 2.44, 6 at 2.48 and 3 at 2.52 Å) [cuboctahedron]. Co1 has 8 Co (2 at 2.42, 4 at 2.47 and 2 at 2.54 Å) and 4 V (2 at 2.44 and 2 at 2.48 Å) [anticuboctahedron]. Co2 has 8 Co (2 at 2.46, 2 at 2.47 and 4 at 2.48 Å) and 4 V (3 at 2.48 and 1 at 2.52 Å) [cuboctahedron]. The shortest V–V distance is 3.46 Å.", "Formation energy: −0.049 eV per atom, from bcc V (space group Im-3m) and ferromagnetic fcc Co (space group Fm-3m, lower in r²SCAN+rVV10 than its usual form).", "Cohesive energy: 5.03 eV per atom, from free atoms. The elements' own are V 4.93, Co 4.99. The calculated values leave out spin–orbit coupling, which lowers the cohesive energy of this crystal by 0.09 eV per atom, to 4.94. That estimate has only the changes in the elements' own cohesive energies.", "Magnetism: ferrimagnetic, with a net moment of 1.88 μB per formula unit (μ₀M = 0.511 T). Spins are parallel out to 2.42 Å, and opposed in all of the Co1–V2 pairs at 2.44 Å and in none of the Co2–Co2 pairs at 2.46 Å. The moments within atomic spheres, whose radii are about 0.4 of each atom's shortest bond and so grow with it, are V1 −1.16, V2 −1.05, Co1 1.05, Co2 1.18 μB.", "This is the lowest state found from 86 collinear starts. On the structure relaxed from parallel spins, rougher runs with fewer k-points give the states these energies in meV per V or Co atom, by the share of pairs that are opposed: this order (all of Co1–V2 at 2.44 Å, none of Co2–Co2 at 2.46 Å, none of Co1–Co2 at 2.47 Å and none of V1–V1 at 6.05 Å), 0; 3/4 of Co1–V2 at 2.44 Å, half of Co2–Co2 at 2.46 Å, 1/4 of Co1–Co2 at 2.47 Å and all of V1–V1 at 6.05 Å (0.2 to 1.0 μB on V), +26; all of Co1–V2 at 2.44 Å, all of Co2–Co2 at 2.46 Å, none of Co1–Co2 at 2.47 Å and all of V1–V1 at 6.05 Å (0.6 μB on V), +30. Some spins of a parallel start turned over by themselves, so there is no relaxed parallel state to compare with. The list leaves out further states, from +32 up.", "Band gap (r²SCAN+rVV10): none, so it is a metal. The density of states at the Fermi level, averaged over about 0.1 eV, is 0.72 per eV per atom. Its spin polarisation is 91%, in favour of the minority spin."]}, "run_times": {"this_calculation": ["r²SCAN+rVV10 single point (24 atoms, 50 k-points, spin-polarised): 62 s on 4 vCPUs (AMD EPYC).", "r²SCAN+rVV10 single point, 44 runs (24 atoms, 147 k-points, spin-polarised, light settings): 17 s to 12 min each on 16 vCPUs, summing to 1.7 h.", "r²SCAN+rVV10 single point, 37 runs (spin-polarised, light settings): from 35 s (24 atoms, 147 k-points) to 26 min (48 atoms, 98 k-points) on 32 vCPUs, summing to 3.9 h.", "r²SCAN+rVV10 relaxation (24 atoms, 192 k-points, spin-polarised, 6 steps): 29 s on 16 vCPUs (AMD EPYC).", "r²SCAN+rVV10 single point (24 atoms, 147 k-points, light settings): 13 s on 4 vCPUs (AMD EPYC).", "r²SCAN+rVV10 single point, 6 runs (24 atoms, spin-polarised): from 8 s (147 k-points, light settings) to 68 s (400 k-points) on 16 vCPUs, summing to 2.5 min.", "r²SCAN+rVV10 single point, with its SCF unconverged, 22 runs (spin-polarised, light settings): from 2.6 min to 25 min (both of those: 24 atoms, 147 k-points) on 16 vCPUs, summing to 2.9 h.", "r²SCAN+rVV10 single point with band energies (24 atoms, 400 k-points, bands at 104 k-points, spin-polarised): 32 s on 16 vCPUs (AMD EPYC).", "Together these used 202 vCPU-hours."]}}